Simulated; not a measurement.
{"formula": "LiTlNbCl6", "space_group": "P-31c", "property": "magnetic ordering temperature, exchange couplings and magnons", "method": {"name": "r²SCAN+rVV10 fit to collinear orders' energies, with a classical Monte Carlo", "program": "The DFT code and UppASD 6.0.2", "known_error": "On insulators in our tests, it came within a quarter of the measured ordering temperature for 8 of 17, and was mostly too high."}, "notes": ["These values belong to the calculated collinear order, which may well not be the real one, and another order would have others.", "The couplings are from the energies of collinear orders, with the relaxed crystal held. 9 runs were made, in cells of up to 36 atoms. The k-meshes have 24 to 48 points.", "The Curie–Weiss temperature is much rougher than an ordering temperature, and can have the wrong sign where couplings compete.", "A coupling's neighbours are the number of such pairs that an atom of its first site has, on average.", "With the same couplings, quantum spins S would have mean-field and Curie–Weiss temperatures (S + 1)/S times as large as these classical ones.", "The values leave out spin–orbit coupling.", "The remaining notes are on the crystal's structure and ground state.", "Without a U, the gap in r²SCAN+rVV10 of a compound with moments on an open d shell can be several times too narrow.", "r²SCAN+rVV10 can choose the wrong magnetic order, or give one to a crystal that really has none."], "caution": "Some of these results are doubtful; see the notes after them.", "values": {"curie_temperature_K": 9.9, "mean_field_temperature_K": 14, "curie_weiss_temperature_K": 14, "model_keeps_the_order": true, "magnon_bandwidth_meV": 11, "spin_wave_stiffness_meV_Å2": 43, "exchange_stiffness_pJ_per_m": 0.07, "mean_spins_with_what_they_induce_μB": {"Nb": 1.0}, "chief_couplings": [{"pair": "Nb–Nb", "distance_Å": 6.51, "neighbours": 6, "J_meV": 0.56}, {"pair": "Nb–Nb", "distance_Å": 7.63, "neighbours": 6, "J_meV": 0.05}]}, "structure": {"cell": {"a": 6.508, "c": 13.27}, "sites": [["Li", "2c", "1/3", "2/3", 0.25], ["Tl", "2b", 0, 0, 0], ["Nb", "2d", "2/3", "1/3", 0.25], ["Cl", "12i", 0.0113, 0.3848, 0.6443]], "relaxed_in": "r²SCAN+rVV10", "starting_structure": "a calculated one from the Alexandria database"}, "ground_state": {"method": "r²SCAN+rVV10", "program": "dft", "energy_above_hull_meV_per_atom": 51, "magnetic_order": "ferromagnetic", "kind_of_order_is_decided_in_this_method": false}, "notes_on_the_results": {"notes": ["They are fitted to E = −Σ J e·e over pairs of unit vectors, so a positive J favours parallel spins. There are 2 couplings, out to 7.6 Å, which take in those of longer bonds. The fit misses the energies by 0.12 meV per spin, where those energies span 2.5 meV per spin. So large a misfit could hide weak couplings that matter, so the results are rough.", "All of one atom's couplings add up to: Nb +3.71 meV.", "In the model this order is stable against every small turn, so no spiral, canting or other order lies lower.", "The magnons are from linear spin-wave theory without anisotropy. Their stiffness is the geometric mean of three principal values that run from 14 to 74 meV Å².", "The remaining notes are on the crystal's structure and ground state.", "The magnetic order is undecided, since the lowest states are too close to rank with confidence.", "The gap depends on the order: in r²SCAN+rVV10 and on the same k-points, another state, with opposed spins and no net moment, has a gap that is 0.10 eV wider."]}, "run_times": {"this_property": ["r²SCAN+rVV10 single point, 9 runs (spin-polarised): from 7 s (18 atoms, 48 k-points) to 49 s (36 atoms, 24 k-points) on 16 vCPUs (Intel Xeon), summing to 4.0 min.", "UppASD, classical Heisenberg Monte Carlo temperature scan with the model's ground state and spin waves (2 spins and 12 couplings per cell, supercells of some thousands of spins): 19 s on 16 vCPUs (AMD EPYC).", "Together these used 69 vCPU-minutes."]}}